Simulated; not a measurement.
{"formula": "CaAgZnCl5", "space_group": "C2/c", "property": "electric field gradients and quadrupole couplings", "method": {"name": "r²SCAN+rVV10", "program": "dft", "known_error": "In our tests on 74 crystals, 83 quadrupole couplings of various elements lay typically 10% from the measured ones, and within 25% four times in five, though small ones can be far off."}, "notes": ["The gradients are for atoms at rest. Vzz is the tensor's principal value of largest size. A coupling is the size of eQVzz/h, for the isotope's tabulated quadrupole moment Q (Stone, IAEA, INDC(NDS)-0833, 2021). A site's number counts its element's sites in the structure's order.", "The remaining notes are on the crystal's structure and ground state.", "r²SCAN+rVV10 puts Cu's and Ag's filled d levels too high, so such a compound's gap is typically 1 to 2 eV too narrow, and can close."], "caution": "Some of these results are doubtful; see the notes after them.", "values": {"sites": {"Ag": {"Vzz_1e21_V_per_m2": 8.79, "asymmetry": 0.82}, "Ca": {"Vzz_1e21_V_per_m2": 1.93, "asymmetry": 0.78, "isotope": "43Ca", "quadrupole_coupling_size_MHz": 1.91, "highest_NQR_line_MHz": 0.382}, "Zn": {"Vzz_1e21_V_per_m2": 1.6, "asymmetry": 0.1, "isotope": "67Zn", "quadrupole_coupling_size_MHz": 4.73, "highest_NQR_line_MHz": 1.42}, "Cl1": {"Vzz_1e21_V_per_m2": -7.15, "asymmetry": 0.71, "Vzz_axis": "at 90° to its shortest bond (to Ag)", "isotope": "35Cl", "quadrupole_coupling_size_MHz": 14.1, "highest_NQR_line_MHz": 7.63}, "Cl2": {"Vzz_1e21_V_per_m2": 10.4, "asymmetry": 0.42, "Vzz_axis": "towards a neighbouring Zn", "isotope": "35Cl", "quadrupole_coupling_size_MHz": 20.5, "highest_NQR_line_MHz": 10.5}, "Cl3": {"Vzz_1e21_V_per_m2": 7.16, "asymmetry": 0.8, "Vzz_axis": "towards a neighbouring Zn", "isotope": "35Cl", "quadrupole_coupling_size_MHz": 14.1, "highest_NQR_line_MHz": 7.78}}}, "structure": {"cell": {"a": 8.799, "b": 10.885, "c": 9.49, "beta": 115.19}, "sites": [["Ag", "4e", 0, 0.3502, 0.25], ["Ca", "4a", 0, 0, 0], ["Zn", "4e", 0, 0.6724, 0.25], ["Cl", "4e", 0, 0.1147, 0.25], ["Cl", "8f", 0.1429, 0.2095, 0.6542], ["Cl", "8f", 0.1658, 0.4589, 0.9403]], "relaxed_in": "r²SCAN+rVV10", "starting_structure": "a calculated one from the Alexandria database"}, "ground_state": {"method": "r²SCAN+rVV10", "program": "dft", "energy_above_hull_meV_per_atom": 53, "magnetic_order": "none"}, "notes_on_the_results": {"notes": ["By Löwdin's projections, Cl1's p orbital along the axis of Vzz holds 1.92 electrons, and the two across it 1.82 each on average; Cl2's p orbital along the axis of Vzz holds 1.79 electrons, and the two across it 1.92 each on average; Cl3's p orbital along the axis of Vzz holds 1.81 electrons, and the two across it 1.90 each on average. These counts move charge from anions to cations, so they compare only between sites with like neighbours, and to about 0.03 electron. In our tests an imbalance of under 0.2 electron followed the gradient poorly.", "Where the asymmetry is near 1, Vzz's sign and axis say little."]}, "run_times": {"this_property": ["r²SCAN+rVV10 single point with electric field gradients (16 atoms, 96 k-points): 15 s on 16 vCPUs (Intel Xeon).", "r²SCAN+rVV10 single point (16 atoms, 96 k-points): 8 s on 16 vCPUs (AMD EPYC).", "Together these used 6.1 vCPU-minutes."]}}